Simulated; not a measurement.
{"formula": "Sc6PdGe2", "space_group": "P-62m", "property": "relaxed structure and formation energy", "method": {"name": "r²SCAN", "program": "dft", "known_error": "On alloys and other crystals with few anions or none in our tests, it missed measured formation enthalpies by 0.05 eV per atom and volumes by 1.5% on average. Its competing phases and elements may have used any of our builds. Put on one zero, their energies agreed within 0.13 meV per atom in nine of ten, but about one magnetic run in fifty ended in another state."}, "notes": ["A learned potential took the relaxation's first steps, and DFT finished it. No distortion of lower symmetry was looked for, except any that an order of spins or orbitals brings, so the crystal may be unstable against one.", "The hull is built from a list of measured and predicted phases of these elements, in the same method. Most of those were relaxed by a learned potential and then loosely by DFT, which in a few left the potential's cell as it was.", "In our tests the cohesive energies of 22 transition metals missed by 0.4 eV per atom on average, and a compound carries its elements' errors in proportion.", "The states at the Fermi level are averaged over about 0.1 eV.", "A label such as Sc1 counts that element's sites, in the structure's order.", "The formation energy is relative to hcp Sc (ferromagnetic in r²SCAN, unlike the real metal; the moments lower that metal by about 40 meV per Sc atom), fcc Pd (ferromagnetic in r²SCAN, unlike the real metal; the moments lower that metal by about 10 meV per Pd atom) and diamond Ge.", "Our list of phases has no other structure of this formula, so none was compared.", "r²SCAN can give a metal moments that are too large, or that the real one lacks, and can choose the wrong order."], "values": {"formation_energy_eV_per_atom": -0.704, "energy_above_hull_meV_per_atom": 62, "cohesive_energy_eV_per_atom": 4.71, "band_gap_eV": 0.0, "states_at_fermi_level_per_eV_per_atom": 0.54, "unenhanced_sommerfeld_coefficient_mJ_per_K2_per_mol_of_atoms": 1.28, "density_g_per_cm3": 4.63, "volume_Å3_per_atom": 20.79, "magnetic_order": "ferromagnetic", "kind_of_order_is_decided_in_this_method": true, "net_moment_μB_per_formula_unit": 3.11, "dimensions_of_bonding": 3, "is_polar": false, "nearest_neighbours_Å": {"Sc–Pd": 2.73, "Sc–Ge": 2.81}, "neighbours": {"Sc1": "4 Ge at 2.98 Å, 1 Pd at 3.04 Å and 6 Sc (2 at 3.16 and 4 at 3.30 Å)", "Sc2": "2 Pd at 2.73 Å, 2 Ge at 2.81 Å and 8 Sc (2 at 3.16, 4 at 3.30 and 2 at 3.32 Å)", "Pd": "9 Sc (6 at 2.73 and 3 at 3.04 Å) [tricapped trigonal prism]", "Ge": "9 Sc (3 at 2.81 and 6 at 2.98 Å)"}, "shortest_distances_of_other_pairs_Å": {"Pd–Pd": 3.89, "Ge–Ge": 3.89}, "lowest_mixture_of_other_formulas": [{"formula": "Sc5Ge3", "space_group": "P6_3/mcm", "share_of_atoms": 0.593, "formation_energy_eV_per_atom": -0.919, "structure_is_from": "the Materials Project"}, {"formula": "Sc2Pd", "space_group": "Fd-3m", "share_of_atoms": 0.333, "formation_energy_eV_per_atom": -0.662, "structure_is_from": "the Materials Project"}, {"formula": "Sc", "share_of_atoms": 0.074}], "energy_above_that_mixture_meV_per_atom": 62}, "structure": {"cell": {"a": 7.45, "c": 3.892}, "sites": [["Sc", "3f", 0.4075, 0, 0], ["Sc", "3g", 0.7426, 0, 0.5], ["Pd", "1a", 0, 0, 0], ["Ge", "2d", "1/3", "2/3", 0.5]], "relaxed_in": "r²SCAN", "before_relaxation": {"source": "a calculated one from the Open Quantum Materials Database", "space_group": "P-62m", "cell": {"a": 7.423, "c": 3.928}, "sites": [["Sc", "3f", 0.4068, 0, 0], ["Sc", "3g", 0.7418, 0, 0.5], ["Pd", "1a", 0, 0, 0], ["Ge", "2d", "1/3", "2/3", 0.5]]}}, "run_times": {"relaxation_and_ground_state": ["The learned potential PET-MAD, first guess at the structure, which DFT may not use (9 atoms): 10 s on 4 vCPUs (AMD EPYC).", "r²SCAN single point, 7 runs (9 atoms): from 15 s (270 k-points, light settings) to 54 s (637 k-points, spin-polarised) on 4 vCPUs (AMD EPYC), summing to 3.9 min.", "r²SCAN single point, 3 runs (18 atoms, spin-polarised): from 38 s (180 k-points, light settings) to 54 s (240 k-points) on 16 vCPUs (AMD EPYC), summing to 2.2 min.", "r²SCAN relaxation, 2 runs (spin-polarised): 18 s (9 atoms, 225 k-points, 6 steps) and 57 s (18 atoms, 112 k-points, 5 steps) on 16 vCPUs (AMD EPYC).", "r²SCAN single point (9 atoms, 270 k-points, spin-polarised, light settings): 5.1 min on 4 vCPUs (AMD EPYC).", "r²SCAN single point with band energies (9 atoms, 637 k-points, bands at 128 k-points, spin-polarised): 32 s on 16 vCPUs (AMD EPYC).", "Together these used 1.7 vCPU-hours."]}}